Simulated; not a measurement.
{"material": "amorphous Hf₀.₉Si₀.₁O₂ on monolayer WS₂", "family": "amorphous insulators on monolayer channels", "design": {"channel": "WS2", "host": "Hf", "guest": "Si", "share": 0.1, "nitrogen": 0}, "what": "one cell of amorphous Hf₀.₉Si₀.₁O₂", "formula": "Hf30O66Si3", "method": "Quenched from the melt with the learned potential PET-MAD, which also gave the vibrations, and relaxed with its cell in r²SCAN (our DFT code). The gap with vibrations is from one snapshot, so its difference from the gap at rest is noisy. A gap is at Γ. It passes over one filled level for every 20 anions, and up to as many empty ones that are spread over fewer than ten atoms. The optical permittivity is from r²SCAN in VASP.", "check_against_measurements": {"summary": "This method failed its check, against 20 barriers for holes by photoemission on MoS₂ and WS₂ of one or more layers. A change of insulator was 1.31 eV off (root mean square), where 0.5 was allowed and predicting no change gives 1.28. The values were 1.0 eV off, and the worst, one each of TiO₂ and ZnO, 2.5 eV. Three changes of channel on silica were 0.95 eV off, against 0.57. Six conduction edges by internal photoemission were from 0.4 eV too low to 1.4 eV too high. These figures are from before hydrogen was tethered to the anions in the melt. The channel's gap, which the barrier for electrons subtracts, is unchecked, as are the density, the permittivity and the bonds.", "properties": {}}, "caveats": ["By our own rule, a cell is partly crystallised if its cations' strongest Bragg peak is over half a perfect crystal's. Glassy ones have 0.15 to 0.4 of it, and some lie between.", "The hybrid's gaps of these glasses can miss those of real films by about 2 eV either way. Silica's is 9.9 eV against a measured 8.9 (Afanas'ev and Stesmans, 2000)."], "quench_ps": 13.8, "partly_crystallised": false, "density_g_cm3": 7.802, "optical_permittivity_zz": 3.633, "gap_ev": {"r2scan": 4.929, "hse06": 6.031, "dielectric_dependent_pbe0": 7.033, "dielectric_dependent_pbe0_with_vibrations": 6.776}, "cations": {"Hf": {"anions_around": 6.133, "median_bond_angstrom": 2.09}, "Si": {"anions_around": 4.0, "median_bond_angstrom": 1.627}}, "largest_force_left_ev_angstrom": 0.046, "structure_from_learned_potential": {"lattice_angstrom": [[11.139, 0.0, 0.0], [0.0, 11.139, 0.0], [0.0, 0.0, 11.139]], "sites_fractional": [["O", 0.7815, 0.9527, 0.2506], ["Hf", 0.1952, 0.0774, 0.8879], ["Hf", 0.1586, 0.1368, 0.182], ["O", 0.4902, 0.6724, 0.3545], ["O", 0.1086, 0.3414, 0.4555], ["O", 0.7911, 0.2147, 0.7337], ["O", 0.8877, 0.4226, 0.3193], ["Hf", 0.3431, 0.1294, 0.4494], ["O", 0.5313, 0.3684, 0.6115], ["O", 0.463, 0.5208, 0.7484], ["Hf", 0.246, 0.4615, 0.4701], ["O", 0.8224, 0.3045, 0.1238], ["O", 0.6123, 0.6058, 0.1348], ["O", 0.2887, 0.7729, 0.2733], ["O", 0.2266, 0.3487, 0.7547], ["Hf", 0.1975, 0.9485, 0.6335], ["O", 0.4874, 0.7752, 0.5707], ["O", 0.8257, 0.8796, 0.8046], ["Hf", 0.9676, 0.2665, 0.3728], ["O", 0.7845, 0.3739, 0.5807], ["O", 0.2659, 0.5724, 0.8699], ["Hf", 0.1362, 0.2474, 0.622], ["O", 0.6263, 0.1244, 0.2458], ["O", 0.8791, 0.9835, 0.4536], ["Hf", 0.9552, 0.4274, 0.1217], ["O", 0.1126, 0.1044, 0.7304], ["O", 0.177, 0.0955, 0.5174], ["O", 0.0628, 0.6591, 0.7847], ["Hf", 0.4073, 0.3297, 0.7624], ["O", 0.779, 0.2207, 0.3896], ["Hf", 0.3444, 0.7478, 0.4496], ["Si", 0.5126, 0.5155, 0.6098], ["O", 0.3356, 0.1857, 0.8545], ["O", 0.188, 0.6301, 0.4202], ["O", 0.559, 0.9216, 0.7662], ["O", 0.9249, 0.5938, 0.5231], ["O", 0.238, 0.7726, 0.6017], ["Hf", 0.6757, 0.8346, 0.8797], ["O", 0.9437, 0.7754, 0.2019], ["O", 0.5093, 0.1663, 0.0192], ["O", 0.6351, 0.5742, 0.556], ["Hf", 0.8527, 0.9221, 0.6357], ["Hf", 0.1153, 0.4848, 0.8052], ["O", 0.3482, 0.9416, 0.4783], ["O", 0.5292, 0.352, 0.1564], ["Hf", 0.631, 0.9767, 0.1349], ["Hf", 0.6903, 0.2948, 0.2384], ["O", 0.3293, 0.9982, 0.9895], ["Hf", 0.1896, 0.739, 0.8933], ["Si", 0.4481, 0.2919, 0.0487], ["O", 0.0067, 0.1126, 0.2874], ["Hf", 0.7757, 0.6883, 0.162], ["O", 0.5948, 0.9129, 0.4182], ["O", 0.3194, 0.4482, 0.3013], ["Hf", 0.7909, 0.5094, 0.4504], ["O", 0.6366, 0.4369, 0.341], ["O", 0.0893, 0.5435, 0.2066], ["O", 0.1808, 0.9024, 0.8209], ["O", 0.9935, 0.3585, 0.728], ["O", 0.3637, 0.0121, 0.6981], ["Hf", 0.4483, 0.5943, 0.9283], ["Hf", 0.5017, 0.5277, 0.2429], ["O", 0.5971, 0.6755, 0.8816], ["Hf", 0.647, 0.2234, 0.6212], ["O", 0.7009, 0.0432, 0.5933], ["Hf", 0.6322, 0.7415, 0.4597], ["O", 0.4566, 0.387, 0.9318], ["Hf", 0.2292, 0.4415, 0.1409], ["Hf", 0.1139, 0.7145, 0.2504], ["O", 0.7512, 0.6608, 0.3449], ["Hf", 0.3173, 0.8632, 0.1149], ["Hf", 0.0702, 0.6871, 0.5705], ["Hf", 0.5103, 0.9542, 0.5952], ["O", 0.5222, 0.1314, 0.5017], ["O", 0.0866, 0.4375, 0.9902], ["O", 0.0558, 0.8093, 0.4007], ["O", 0.375, 0.5433, 0.0978], ["Hf", 0.9648, 0.9311, 0.301], ["O", 0.7543, 0.7947, 0.5788], ["O", 0.148, 0.952, 0.1966], ["Hf", 0.4726, 0.0566, 0.8722], ["O", 0.1513, 0.5233, 0.6199], ["O", 0.3072, 0.1453, 0.2842], ["O", 0.0874, 0.3115, 0.2123], ["O", 0.3964, 0.5496, 0.5276], ["Hf", 0.7158, 0.0455, 0.398], ["O", 0.0973, 0.1348, 0.0152], ["O", 0.1606, 0.7511, 0.0667], ["O", 0.4826, 0.8976, 0.1692], ["O", 0.3113, 0.288, 0.5521], ["O", 0.5381, 0.1913, 0.7572], ["O", 0.368, 0.7591, 0.963], ["O", 0.8616, 0.5661, 0.0754], ["Si", 0.8828, 0.2958, 0.6592], ["O", 0.6241, 0.994, 0.959], ["O", 0.9564, 0.216, 0.558], ["O", 0.7201, 0.8235, 0.061], ["O", 0.3054, 0.2855, 0.0877], ["O", 0.0249, 0.866, 0.6271]]}, "structure_after_r2scan": {"lattice_angstrom": [[10.863, -0.255, 0.115], [-0.255, 11.593, -0.028], [0.115, -0.028, 10.983]], "sites_fractional": [["O", 0.7992, 0.9693, 0.2417], ["Hf", 0.1867, 0.0675, 0.8918], ["Hf", 0.163, 0.1508, 0.1842], ["O", 0.4789, 0.6675, 0.3571], ["O", 0.1249, 0.3326, 0.4656], ["O", 0.7827, 0.2289, 0.7322], ["O", 0.8903, 0.417, 0.321], ["Hf", 0.3475, 0.1207, 0.4526], ["O", 0.5516, 0.3639, 0.6091], ["O", 0.4771, 0.5094, 0.7521], ["Hf", 0.2389, 0.4757, 0.4703], ["O", 0.8079, 0.3082, 0.1239], ["O", 0.603, 0.6028, 0.123], ["O", 0.2818, 0.7713, 0.2609], ["O", 0.2331, 0.3596, 0.7485], ["Hf", 0.1903, 0.9447, 0.6331], ["O", 0.4789, 0.7779, 0.5657], ["O", 0.8258, 0.8956, 0.8121], ["Hf", 0.9703, 0.2698, 0.3809], ["O", 0.8133, 0.3858, 0.5738], ["O", 0.2718, 0.5806, 0.8643], ["Hf", 0.1445, 0.2339, 0.6309], ["O", 0.6296, 0.1197, 0.2441], ["O", 0.8865, 0.9795, 0.4547], ["Hf", 0.9459, 0.4289, 0.1259], ["O", 0.1034, 0.0926, 0.7341], ["O", 0.1738, 0.0852, 0.5185], ["O", 0.0612, 0.6541, 0.7876], ["Hf", 0.411, 0.3193, 0.7558], ["O", 0.7688, 0.2218, 0.4051], ["Hf", 0.3366, 0.764, 0.4381], ["Si", 0.523, 0.5019, 0.6118], ["O", 0.3245, 0.1806, 0.8458], ["O", 0.1877, 0.6339, 0.422], ["O", 0.5543, 0.9248, 0.7681], ["O", 0.9247, 0.6131, 0.5], ["O", 0.2352, 0.7768, 0.5998], ["Hf", 0.669, 0.8438, 0.881], ["O", 0.9379, 0.7784, 0.2087], ["O", 0.5058, 0.1774, 0.0093], ["O", 0.641, 0.5748, 0.5556], ["Hf", 0.8496, 0.9237, 0.6365], ["Hf", 0.1208, 0.4854, 0.8053], ["O", 0.3511, 0.9406, 0.4662], ["O", 0.523, 0.351, 0.1598], ["Hf", 0.6383, 0.9741, 0.1381], ["Hf", 0.6775, 0.2898, 0.2439], ["O", 0.3299, 0.998, 0.9822], ["Hf", 0.1927, 0.7397, 0.8927], ["Si", 0.4441, 0.2944, 0.046], ["O", 0.012, 0.1212, 0.3], ["Hf", 0.7699, 0.6875, 0.1553], ["O", 0.6093, 0.9038, 0.4129], ["O", 0.3152, 0.4515, 0.3007], ["Hf", 0.7912, 0.5108, 0.4445], ["O", 0.6342, 0.4368, 0.3408], ["O", 0.0871, 0.5411, 0.2096], ["O", 0.1759, 0.8968, 0.822], ["O", 0.0017, 0.3519, 0.7392], ["O", 0.363, 0.008, 0.6888], ["Hf", 0.453, 0.5925, 0.929], ["Hf", 0.497, 0.5247, 0.2468], ["O", 0.5989, 0.6845, 0.8742], ["Hf", 0.6531, 0.2198, 0.6059], ["O", 0.7055, 0.0405, 0.5951], ["Hf", 0.6297, 0.7373, 0.4621], ["O", 0.4522, 0.3857, 0.9308], ["Hf", 0.2231, 0.4394, 0.1387], ["Hf", 0.1032, 0.7091, 0.249], ["O", 0.7408, 0.6573, 0.3366], ["Hf", 0.3149, 0.8704, 0.1119], ["Hf", 0.067, 0.6867, 0.5845], ["Hf", 0.5146, 0.9502, 0.5928], ["O", 0.5335, 0.1179, 0.4911], ["O", 0.0854, 0.4385, 0.9923], ["O", 0.0743, 0.821, 0.3945], ["O", 0.3722, 0.54, 0.0966], ["Hf", 0.9813, 0.9364, 0.299], ["O", 0.7412, 0.7979, 0.5915], ["O", 0.1552, 0.9692, 0.1946], ["Hf", 0.4742, 0.0631, 0.8689], ["O", 0.1389, 0.5277, 0.6201], ["O", 0.3119, 0.1601, 0.2904], ["O", 0.0821, 0.3151, 0.2149], ["O", 0.402, 0.5167, 0.5321], ["Hf", 0.7247, 0.0436, 0.3955], ["O", 0.0927, 0.1328, 0.0198], ["O", 0.1473, 0.7574, 0.0647], ["O", 0.4776, 0.907, 0.1777], ["O", 0.3291, 0.2536, 0.5772], ["O", 0.5366, 0.1851, 0.744], ["O", 0.3702, 0.7595, 0.9686], ["O", 0.8612, 0.5653, 0.0815], ["Si", 0.8892, 0.3014, 0.6616], ["O", 0.6207, 0.999, 0.9643], ["O", 0.9586, 0.2136, 0.5651], ["O", 0.713, 0.8239, 0.0642], ["O", 0.2971, 0.2852, 0.0894], ["O", 0.017, 0.8559, 0.6311]]}, "run_times": ["r²SCAN and HSE06 on the channel in our DFT code, 2 runs (3 to 12 atoms): 22 to 28 s each on 16 vCPUs (AMD EPYC, Intel Xeon).", "melt, quench and vibrations of the glass with PET-MAD, 6 runs (99 atoms): 1,576 to 2,757 s each on 4 vCPUs (AMD EPYC).", "r²SCAN relaxation of the glass in our DFT code, 6 runs (99 atoms): 158 to 299 s each on 16 vCPUs (AMD EPYC, Intel Xeon).", "levels of the glass in our DFT code, once with HSE06 and twice with dielectric-dependent PBE0, 6 runs (99 atoms): 419 to 753 s each on 16 vCPUs (AMD EPYC, Intel Xeon).", "melt and quench of the film with PET-MAD, 16 runs (123 atoms): 737 to 2,348 s each on 4 vCPUs (AMD EPYC, Intel Xeon).", "relaxation of the sheet on the film with PET-MAD and D3, 16 runs (159 atoms): 462 to 826 s each on 4 vCPUs (AMD EPYC).", "r²SCAN+rVV10 relaxation of the stack in our DFT code, 16 runs (159 atoms): 73 to 195 s each on 16 vCPUs (AMD EPYC, Intel Xeon)."]}